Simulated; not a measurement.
{"material": "amorphous Si₉₀La₁₀ oxide", "family": "silicate glasses and oxynitrides", "design": {"base": "Si", "second": "La", "second_percent": 10, "third": null, "third_percent": 0, "fourth": null, "fourth_percent": 0, "nitrogen": 0}, "nominal_atomic_percent": {"La": 3.39, "O": 66.1, "Si": 30.51}, "method": "One cell of this glass, which learned potentials quenched from the melt and DFT then relaxed. One cell's values scatter about the glass's. Springs kept the hot anions from pairing. So fast a quench leaves more disorder than a real glass has, and the composition may really crystallise or unmix. VASP then calculated the cells in r²SCAN+rVV10 at one k-point, without spin. A cell counts as relaxed if no force is over 0.15 eV/Å. A learned potential proposes how the ions follow a strain or a field, and directions in which it slides are pinned. That can leave one cell's modulus a fifth too high. The moduli are Voigt's averages, an upper bound. Neighbours are counted within 1.32 times the cation's usual distance to its three nearest anions, and their means are over the cations. The mean bond length averages each kind of bond's median. The formation energy is from the elements' crystals and molecules, whose runs had their own cutoff and k-meshes, with no correction. The electrons' responses are plain r²SCAN's. The spectrum is of independent electrons on a finer mesh, with the empty bands raised by HSE06's shift. Tauc's line is fitted where α is 30,000 to 200,000 per cm, and no gap is given where it ends well below the cells' lowest transitions. The index is at 633 nm, from ε∞ in a finite field, with that spectrum's dispersion.", "check_against_measurements": {"summary": "Against measurements on dense films and bulk glasses of oxides and oxynitrides, this method's mean error, and its root-mean-square error in a change, were: density 1% low and 5% (45 cases); Young's modulus 18% low and 21% (29 cases); index 1% high and 3% (34 cases); dielectric constant κ 3% low and 37% (76 cases); Tauc gap 13% low and 23% (31 cases, and 1 with no value). Over amorphous materials of all sorts, they were 1% high and 2% for 50 bond lengths, and 1% high and 13% for 53 coordination numbers. No formation energy or thermal conductivity was compared.", "properties": {"density": {"bar": "met", "least_change_taken_as_resolved": "12%"}, "Young's modulus": {"bar": "missed, with an error in a change of 21% (23% among films), against a bar of 11% and 64% for predicting no change", "least_change_taken_as_resolved": "26%"}, "refractive index": {"bar": "missed, with an error in a change of 4.1% among films, against a bar of 3.5% and 19% for predicting no change", "least_change_taken_as_resolved": "7%"}, "dielectric constant κ": {"bar": "missed, with an error in a change of 37% (45% among films), against a bar of 15% and 90% for predicting no change", "least_change_taken_as_resolved": "57%"}, "Tauc gap": {"bar": "missed, with an error in a change of 23%, against a bar of 9% and 39% for predicting no change", "least_change_taken_as_resolved": "26%"}, "mean bond length": {"bar": "missed, with an error in a change of 2.7% among films, against a bar of 2% and 22% for predicting no change", "least_change_taken_as_resolved": "4%"}, "mean coordination number": {"bar": "missed, with an error in a change of 13% (15% among films), against a bar of 10% and 69% for predicting no change", "least_change_taken_as_resolved": "17%"}}}, "atoms_in_the_cell": {"La": 4, "O": 66, "Si": 30}, "density_g_per_cm3": 2.688, "youngs_modulus_gpa": 62.236, "mean_coordination": 4.176, "mean_bond_length_angstrom": 1.747, "formation_energy_ev_per_atom": -3.092, "static_dielectric_constant": 5.304, "refractive_index": 1.523, "tauc_gap_ev": 6.863, "bulk_modulus_gpa": 31.861, "shear_modulus_gpa": 26.496, "electronic_dielectric_constant": 2.295, "hse06_gap_between_levels_at_gamma_ev": 6.41, "failures": [], "structure_from_the_learned_potential": {"cubic_cell_side_angstrom": 11.489, "positions_angstrom": {"La": [[2.05, 8.145, 9.179], [1.224, 1.405, 9.649], [10.034, 0.929, 0.453], [4.467, 7.259, 0.885]], "O": [[6.644, 4.841, 5.968], [8.594, 9.355, 2.52], [5.603, 3.247, 8.346], [0.12, 11.389, 6.158], [0.374, 0.293, 3.524], [1.343, 2.169, 7.574], [5.509, 5.378, 1.502], [6.153, 10.447, 9.91], [10.189, 1.154, 9.502], [5.592, 2.3, 10.761], [1.972, 8.96, 11.201], [7.077, 7.212, 2.262], [7.486, 4.943, 3.458], [3.445, 3.109, 3.287], [3.897, 0.306, 10.314], [4.743, 11.482, 7.904], [10.919, 9.521, 0.336], [2.131, 5.258, 4.118], [4.562, 5.534, 7.448], [8.916, 2.812, 0.336], [7.378, 4.103, 10.078], [11.044, 7.297, 10.46], [10.605, 9.316, 7.449], [5.472, 1.554, 3.221], [0.995, 3.517, 2.498], [3.565, 3.279, 6.686], [8.175, 8.452, 7.402], [7.447, 2.058, 5.019], [1.537, 9.126, 6.817], [7.546, 1.605, 9.162], [3.916, 9.287, 9.18], [4.606, 5.835, 4.749], [9.777, 4.966, 10.357], [2.402, 4.245, 0.256], [1.009, 10.705, 8.692], [1.554, 2.806, 5.019], [3.06, 0.821, 6.025], [2.776, 7.513, 5.327], [8.916, 7.835, 0.438], [3.963, 9.82, 6.012], [8.086, 5.216, 0.897], [3.812, 1.738, 1.094], [1.553, 10.019, 1.959], [8.42, 6.631, 5.365], [9.764, 10.512, 4.543], [9.071, 4.021, 5.386], [9.304, 9.097, 9.685], [10.046, 1.632, 4.756], [3.304, 6.417, 10.452], [3.393, 7.19, 2.764], [8.281, 11.011, 0.038], [3.228, 4.028, 9.223], [6.074, 7.388, 6.307], [0.864, 0.049, 11.488], [8.672, 11.036, 7.983], [0.079, 5.267, 0.739], [6.578, 9.091, 0.669], [5.735, 0.06, 0.709], [0.998, 5.354, 9.773], [7.43, 11.369, 3.604], [7.567, 9.101, 4.947], [9.119, 2.006, 7.154], [0.314, 2.681, 0.048], [3.018, 0.447, 3.168], [5.622, 0.265, 5.492], [1.915, 9.872, 4.401]], "Si": [[10.031, 8.48, 10.972], [1.745, 10.95, 3.235], [8.917, 2.421, 5.615], [4.658, 10.68, 9.304], [3.225, 6.454, 4.168], [4.768, 1.12, 11.455], [6.777, 10.576, 11.409], [4.333, 11.367, 6.354], [0.927, 3.862, 0.919], [6.563, 2.811, 9.573], [2.01, 3.694, 3.749], [7.002, 5.566, 2.037], [8.337, 10.081, 3.935], [6.478, 0.967, 4.335], [8.937, 1.089, 8.492], [3.947, 1.7, 2.71], [7.931, 5.105, 5.008], [4.247, 4.01, 7.943], [2.6, 9.079, 5.587], [11.161, 5.683, 10.715], [8.562, 4.225, 11.198], [0.421, 10.262, 7.284], [9.151, 9.505, 8.135], [2.328, 2.259, 6.35], [7.589, 7.888, 6.009], [5.435, 5.908, 6.127], [2.539, 5.013, 10.322], [1.015, 10.01, 0.438], [7.835, 8.395, 1.484], [10.825, 0.225, 4.776]]}}, "structure_relaxed_by_dft": {"cubic_cell_side_angstrom": 11.487, "positions_angstrom": {"La": [[2.05, 8.154, 9.159], [1.223, 1.411, 9.642], [10.011, 0.919, 0.424], [4.508, 7.16, 0.886]], "O": [[6.656, 4.845, 5.989], [8.545, 9.303, 2.556], [5.593, 3.232, 8.338], [0.126, 11.389, 6.141], [0.386, 0.297, 3.51], [1.321, 2.173, 7.568], [5.533, 5.273, 1.509], [6.15, 10.452, 9.912], [10.184, 1.147, 9.492], [5.588, 2.299, 10.757], [1.945, 8.978, 11.165], [7.03, 7.171, 2.22], [7.517, 4.945, 3.476], [3.451, 3.134, 3.292], [3.887, 0.305, 10.311], [4.749, 0.015, 7.9], [10.916, 9.485, 0.405], [2.129, 5.256, 4.153], [4.548, 5.515, 7.453], [8.878, 2.792, 0.307], [7.356, 4.124, 10.073], [11.026, 7.291, 10.462], [10.607, 9.321, 7.423], [5.492, 1.589, 3.199], [0.998, 3.533, 2.5], [3.557, 3.255, 6.672], [8.181, 8.439, 7.448], [7.469, 2.078, 4.995], [1.556, 9.144, 6.809], [7.548, 1.614, 9.163], [3.915, 9.296, 9.141], [4.618, 5.826, 4.759], [9.782, 4.94, 10.336], [2.401, 4.252, 0.257], [1.009, 10.713, 8.684], [1.544, 2.787, 5.008], [3.032, 0.799, 6.032], [2.793, 7.521, 5.321], [8.877, 7.84, 0.42], [3.991, 9.826, 5.996], [8.126, 5.202, 0.909], [3.802, 1.755, 1.09], [1.597, 10.048, 1.944], [8.412, 6.65, 5.386], [9.762, 10.529, 4.508], [9.093, 4.042, 5.406], [9.36, 9.146, 9.696], [10.065, 1.649, 4.758], [3.316, 6.396, 10.42], [3.414, 7.16, 2.761], [8.268, 10.961, 0.075], [3.21, 3.994, 9.216], [6.067, 7.387, 6.34], [0.816, 0.047, 11.48], [8.665, 11.039, 7.965], [0.08, 5.281, 0.738], [6.537, 9.079, 0.68], [5.718, 0.06, 0.715], [0.994, 5.342, 9.763], [7.41, 11.361, 3.613], [7.564, 9.128, 5.006], [9.113, 2.015, 7.149], [0.304, 2.693, 0.045], [3.044, 0.47, 3.183], [5.609, 0.322, 5.485], [1.939, 9.877, 4.389]], "Si": [[10.029, 8.484, 10.99], [1.773, 10.966, 3.232], [8.931, 2.439, 5.611], [4.658, 10.688, 9.293], [3.235, 6.444, 4.175], [4.757, 1.126, 11.455], [6.754, 10.563, 11.42], [4.336, 11.378, 6.348], [0.923, 3.869, 0.922], [6.556, 2.815, 9.569], [2.008, 3.699, 3.757], [7.022, 5.516, 2.042], [8.318, 10.075, 3.952], [6.482, 0.995, 4.324], [8.929, 1.091, 8.48], [3.959, 1.729, 2.707], [7.944, 5.118, 5.029], [4.234, 3.985, 7.931], [2.622, 9.086, 5.578], [11.156, 5.679, 10.705], [8.557, 4.22, 11.181], [0.428, 10.267, 7.271], [9.166, 9.514, 8.139], [2.309, 2.244, 6.344], [7.58, 7.897, 6.05], [5.436, 5.903, 6.142], [2.535, 4.997, 10.307], [1.004, 10.012, 0.446], [7.799, 8.376, 1.482], [10.833, 0.235, 4.76]]}}, "run_times": ["melt and quench on the learned potential PET-MAD-S 1.6 (with VASP's single points, to correct its pressure), 4 runs (98 to 103 atoms): 4,999 to 6,422 s each on 4 vCPUs (AMD EPYC, Intel Xeon).", "r²SCAN+rVV10 relaxation in VASP, 6 runs (98 to 103 atoms): 301 to 1,398 s each on 16 vCPUs (AMD EPYC, Intel Xeon).", "r²SCAN response to a field in VASP, 4 runs (98 to 100 atoms): 1,085 to 1,617 s each on 16 vCPUs (AMD EPYC, Intel Xeon).", "r²SCAN+rVV10 force constants in VASP, 4 runs (98 to 100 atoms): 487 to 1,025 s each on 16 vCPUs (AMD EPYC, Intel Xeon).", "r²SCAN+rVV10 elastic constants in VASP, 6 runs (98 to 103 atoms): 761 to 1,522 s each on 16 vCPUs (AMD EPYC, Intel Xeon).", "HSE06 levels in VASP, 4 runs (98 to 100 atoms): 157 to 402 s each on 16 vCPUs (AMD EPYC, Intel Xeon).", "r²SCAN optical spectrum in VASP, 4 runs (98 to 100 atoms): 435 to 817 s each on 16 vCPUs (AMD EPYC, Intel Xeon).", "melt and quench on the learned potential PET-MAD-S 1.6, 2 runs (98 to 100 atoms): 2,945 to 3,205 s each on 4 vCPUs (Intel Xeon)."]}